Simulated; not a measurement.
{"formula": "RbGeClF2", "space_group": "P2_1/m", "property": "Bader charges", "method": {"name": "r²SCAN+rVV10, with Bader's analysis of the density", "program": "our DFT code", "known_error": "In our tests on over 100 crystals, our DFT code's and VASP's mean charges of an element differed by 0.01 e in the median, and by about 0.3 e at most, in perchlorates, where our DFT code's match a calculation with all the electrons."}, "notes": ["A Bader charge is not an oxidation state: in a salt it's usually smaller, and in an alloy it also counts how the atoms share the space.", "Our own script averages the atoms' charges, and gives any maximum of the density on a bond between two like atoms of a non-metal or metalloid to those atoms.", "The remaining notes are on the crystal's structure and ground state.", "The gap of a halide in r²SCAN+rVV10 is typically 25 to 35% too narrow, by our tests."], "values": {"mean_charges_e": {"Rb": 0.9, "Ge": 1.35, "Cl": -0.7, "F": -0.78}, "mean_basin_volumes_Å3": {"Rb": 26.9, "Ge": 19.0, "Cl": 31.1, "F": 17.5}}, "structure": {"cell": {"a": 5.433, "b": 5.992, "c": 7.259, "beta": 106.46}, "sites": [["Rb", "2e", 0.1642, 0.25, 0.3274], ["Ge", "2e", 0.3796, 0.25, 0.8718], ["Cl", "2e", 0.8101, 0.25, 0.8468], ["F", "4f", 0.2842, 0.0309, 0.6894]], "relaxed_in": "r²SCAN+rVV10", "starting_structure": "a calculated one, made by putting other elements into a structure from the Materials Project or the Crystallography Open Database and relaxing it with the learned potential PET-OMat"}, "ground_state": {"method": "r²SCAN+rVV10", "program": "our DFT code", "energy_above_hull_meV_per_atom": 66, "magnetic_order": "none"}, "run_times": {"this_property": ["Our DFT code, r²SCAN+rVV10 single point with Bader charges (10 atoms, 160 k-points): 41 s on 4 vCPUs (Intel Xeon)."]}}